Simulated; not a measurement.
{"formula": "Cs2ScInI6", "space_group": "Fm-3m", "property": "effective masses", "method": {"name": "r²SCAN+rVV10 without spin–orbit coupling or phonons, as the bare bands' conductivity masses, averaged over each edge's carriers at 300 K", "program": "The DFT code and BoltzTraP2 26.3.1"}, "notes": ["The distance to the next band is the least at one k-point, among the states within 0.1 eV of the edge.", "Spin–orbit coupling on its heavy atoms can change the masses markedly.", "The remaining notes are on the crystal's structure and ground state.", "The gap of a halide in r²SCAN+rVV10 is typically 25 to 35% too narrow, by our tests."], "caution": "Some of these results are doubtful; see the notes after them.", "structure": {"cell": {"a": 12.206}, "sites": [["Cs", "8c", 0.25, 0.25, 0.25], ["Sc", "4a", 0, 0, 0], ["In", "4b", 0.5, 0.5, 0.5], ["I", "24e", 0.2355, 0, 0]], "relaxed_in": "r²SCAN+rVV10", "starting_structure": "a calculated one from the Materials Project"}, "values": {"electron_mass_mₑ": 3.7, "electron_density_of_states_mass_mₑ": 10, "effective_density_of_conduction_states_at_300_K_per_cm3": 8.2e+20, "conduction_bottom_at": "X", "distance_to_the_next_conduction_band_eV": 0.0, "hole_mass_mₑ": 0.58, "hole_density_of_states_mass_mₑ": 1.3, "effective_density_of_valence_states_at_300_K_per_cm3": 3.9e+19, "valence_top_at": "L", "distance_to_the_next_valence_band_eV": 1.09}, "ground_state": {"method": "r²SCAN+rVV10", "program": "dft", "energy_above_hull_meV_per_atom": 46, "magnetic_order": "none"}, "notes_on_the_results": {"notes": ["HSE06 puts the conduction bottom at L, so the electrons' masses may differ from these."], "on_the_method": {"known_error": "We have no test on bands as narrow as its electrons', whose masses depend strongly on the functional, and whose real carriers often hop as small polarons, while in our tests the holes' masses of nine semiconductors were 13% off HSE06's."}}, "run_times": {"this_property": ["r²SCAN+rVV10 single point with band energies, 2 runs (10 atoms, 3×3×3 k-mesh): 11 s (bands at 1 k-point) and 12 s (bands at 10 k-points) on 4 vCPUs (Intel Xeon).", "r²SCAN+rVV10 single point with band energies, 5 runs (10 atoms, 3×3×3 k-mesh): from 5 s (bands at 33 k-points) to 27 s (bands at 320 k-points) on 16 vCPUs, summing to 95 s.", "BoltzTraP2, band interpolation and Boltzmann transport (10 atoms, 4 bands, 252 irreducible k-points): 4 s on 4 vCPUs (AMD EPYC).", "Together these used 27 vCPU-minutes."]}}